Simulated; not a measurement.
{"formula": "PtPb2", "space_group": "I4/mcm", "property": "orbital make-up of the electronic states", "method": {"name": "r²SCAN, with Löwdin's projections of the states", "program": "our DFT code", "known_error": "In our tests on 61 crystals, our DFT code and VASP agreed within 0.05 eV on a centre and 1 point on a share nine times in ten, but another choice of orbitals often changes a share by 10 to 60% of itself, and typically moves a centre by 0.1 eV, or by 0.3 for an early metal's d and 0.7 for a metal's p."}, "notes": ["Our DFT code projects the states on free atoms' orbitals, made orthogonal by Löwdin's method, and our own script averages over energy, so counts and shares are approximate.", "A shell's centre is the mean energy of the middle 80% of its filled states, over all its element's atoms, and its marks are the means around their 10% and 90% points. Its count includes its share of the bonds, so a formally empty shell has one too.", "Energies are from the Fermi level, and states are counted down to −12 eV, or −17 for Pb 6s and Pb 6p. A shell may have gaps between its marks, so its centre is a mean and needn't be a level. Weight in a distant band can pull a mark far out, and the centre too.", "Densities of states are of both spins, and are converged to about 5%, except beside narrow peaks and in dips. Those at the Fermi level are averaged over about 0.1 eV, so beside a steep edge they take in its tail.", "The rest of the states lies in shells that aren't named, such as most elements' outer s, or in no orbital, as between the atoms. Most metals' empty p shells aren't projected on, so their neighbours' counts and shares take in part of that weight.", "These states are calculated without spin–orbit coupling, which would split Pb 6p and Pt 5d.", "The remaining notes are on the crystal's structure and ground state.", "A real form can lie above another if it is made at high pressure or temperature. DFT can also misrank two forms, as r²SCAN puts rutile above anatase, and hcp Co above bcc."], "structure": {"cell": {"a": 7.018, "c": 5.807}, "sites": [["Pt", "4a", 0, 0, 0.25], ["Pb", "8h", 0.1611, 0.6611, 0]], "relaxed_in": "r²SCAN", "starting_structure": "a calculated one from the Materials Project"}, "values": {"filled_shells": {"Pt 5d": {"electrons_per_atom": 9.1, "centre_eV": -2.99, "lower_mark_eV": -4.7, "upper_mark_eV": -1.5}, "Pb 6s": {"electrons_per_atom": 1.8, "centre_eV": -8.17, "lower_mark_eV": -10.7, "upper_mark_eV": -2.2}, "Pb 6p": {"electrons_per_atom": 2.2, "centre_eV": -3.33, "lower_mark_eV": -8.6, "upper_mark_eV": -0.6}}, "states_at_the_fermi_level_per_eV_per_atom": 0.48, "mean_states_per_eV_per_atom_in_ranges_from_the_fermi_level": {"−1.5 to 0 eV": 0.51, "−0.3 to 0 eV": 0.54, "0 to 0.3 eV": 0.44, "0 to 1.5 eV": 0.4}, "shares_at_the_fermi_level_percent": {"Pb 6p": 52, "Pt 5d": 25, "Pb 6s": 15, "the rest": 8}, "states_at_the_fermi_level_per_eV_per_atom_of_its_element": {"Pt 5d": 0.36, "Pb 6s": 0.11, "Pb 6p": 0.37}}, "ground_state": {"method": "r²SCAN", "program": "our DFT code", "energy_above_hull_meV_per_atom": 61, "magnetic_order": "none"}, "notes_on_the_results": {"notes": ["Within 1.5 eV of the Fermi level the density of states, per eV and atom and averaged over about 0.1 eV, is highest (0.82) at −0.95 eV. It stays above half of that from −1.18 to −0.68 eV. Within 1.5 eV of the Fermi level it is lowest (0.33) at +0.80 eV.", "The remaining notes are on the crystal's structure and ground state.", "Another structure of this formula, one built by analogy with a form of PtSn₂, in space group Fm-3m, lies 53 meV per atom below the crystal."]}, "run_times": {"this_property": ["Our DFT code, r²SCAN single point with density of states (6 atoms, 8×8×8 k-mesh, 15×15×15 k-mesh for the density of states): 12 s on 16 vCPUs (AMD EPYC)."]}}